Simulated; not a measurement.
{"formula": "HfVP", "space_group": "Pnma", "property": "surface energy and work function", "of": {"face": "(2 1 0)", "termination": "P, with Hf at 0.24 Å beneath it as cut"}, "method": {"name": "r²SCAN on a slab", "program": "dft", "known_error": "In our r²SCAN tests, work functions were 0.2 eV too low on average and up to 0.7 (37 faces of 16 crystals), and five elements' mean surface energies within 21% of measurement; compounds' are untested."}, "notes": ["The surface stress is rough: in our test on one face of a metal, it went from 0.8 to 1.9 N/m with the mesh and the thickness.", "The slab is bare and stoichiometric. A learned potential (PET-OMat) chose its cut and starting positions, from which r²SCAN relaxed it. A reconstruction may have been missed, and no other thickness was tried.", "The values leave out spin–orbit coupling."], "structure": {"cell": {"a": 6.556, "b": 3.468, "c": 7.838}, "sites": [["Hf", "4c", 0.0411, 0.25, 0.1684], ["V", "4c", 0.13, 0.25, 0.5577], ["P", "4c", 0.2601, 0.25, 0.8619]], "relaxed_in": "r²SCAN", "starting_structure": "a calculated one from the Materials Project", "slab": {"atoms": 60, "thickness_A": 11.9, "surface_cell": {"a": 7.84, "b": 9.54, "gamma": 90.0}}}, "values": {"surface_energy_J_per_m2": 2.13, "work_function_eV": 4.0, "tensile_surface_stress_averaged_over_directions_N_per_m": 1.8, "outer_atoms_move_out_from_slab_middle_A": {"P": 0.01}}, "ground_state": {"method": "r²SCAN", "program": "dft", "energy_above_hull_meV_per_atom": 0, "magnetic_order": "none"}, "notes_on_the_results": {"notes": ["The cut breaks 16.0 Hf–V (2.90 to 3.22 Å), 13.4 Hf–Hf (3.20 to 3.52 Å), 10.7 Hf–P (2.64 to 2.65 Å), 10.7 V–P (2.42 to 2.51 Å) and 2.7 V–V (2.59 Å) bonds per nm², for the two new faces together."]}, "run_times": {"this_property": ["The learned potential PET-OMat, first guess at the structure, which DFT may not use (12 atoms): 8 s on 4 vCPUs (Intel Xeon).", "The learned potential PET-OMat, screening and relaxations of candidate slabs, 3 runs (at most 112 atoms): from 35 s (1 face) to 1.9 min (14 faces) on 16 vCPUs, summing to 3.6 min.", "r²SCAN relaxation in a fixed cell, 3 runs (cell with vacuum): from 24 s (24 atoms, 66 k-points, 5 steps) to 2.4 min (60 atoms, 20 k-points, 6 steps) on 16 vCPUs, summing to 3.7 min.", "r²SCAN single point, 6 runs: from 34 s (12 atoms, 1,296 k-points) to 2.7 min (60 atoms, 42 k-points, cell with vacuum) on 16 vCPUs (Intel Xeon), summing to 7.5 min.", "Together these used 3.9 vCPU-hours.", "These runs were for 3 cuts of its faces together."]}}